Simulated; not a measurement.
{"material": "amorphous SiO₂/largely crystalline HfO₂ with an oxide layer of Gd, at 10.9×10¹⁴ cations/cm²", "family": "thinner and thicker dipole layers between amorphous silica and largely crystalline hafnia", "design": {"dopant": "Gd", "codopant": null, "share": 50, "cations": 12}, "added_cations_1e14_per_cm2": {"Gd": 10.88}, "method": "Learned potentials made this structure. NEP89 quenched the two films, and PET-MAD relaxed them, and then, with every mass set to 25 u, melted the middle of the stack at 5000 K, held it at 3200 K for 4.5 ps, cooled it to 1400 K in 9 ps and then to 100 K, and relaxed it. r²SCAN in VASP at 420 eV (PAW, Γ point, dipole correction) then relaxed it for up to 12 steps, towards 0.12 eV/Å. Atoms tagged 0 stayed where the potentials put them, and those tagged 2 moved as one body. A threshold shift is the vacuum step of a blank, which is the same stack with a layer of HfO₂, less this stack's. The learned potential is poor for open 4f shells, so it melted Y in place of Gd, and only the DFT relaxation tells the two apart. There Gd is trivalent, with its 4f electrons held in the core, so their levels are left out of the gap. Our DFT code has no PAW file of Eu, Gd or Yb with 4f in the core, so VASP calculated these cells. The undoped ones are our DFT code's. The blank's layer has as many cations as this one. What HSE06 adds to the blank is taken from a blank with eight. No cell was tested for whether bonds still join the silica to the hafnia.", "check_against_measurements": "At this dose the method failed its check. With La, Al and Y, mean shifts from the blank were 0.37 V off, where predicting no shift gives 0.29, though the three came out in the measured order. From the stack with no layer, which wasn't the check's zero, they were 0.20 V off. The measured values were interpolated or scaled from other doses, and the other elements and quantities are unchecked at this one. Measured with Gd alone, in other stacks: about −0.35 V from a cap of unknown dose, though +0.11 V without the gate's silicon overlayer (Caraveo-Frescas et al., Applied Physics Letters, 2012).", "limits": "There is no silicon channel, gate metal or fixed charge, and the layer was put at the interface by hand. The potentials have no explicit long-range electrostatics. PET-MAD's energies favour large dipoles more than r²SCAN's do, so it probably exaggerates differences between layers. The slab's free faces can set its gap. The melt's height is fixed by an assumed volume for each oxide, which the added thickness mostly repeats.", "note": "This is one small glass. Its step scatters from glass to glass by 0.6 to 1.2 V, depending on the layer, so only the mean of many is a prediction. A state's shares are of its weight inside VASP's PAW spheres, and another division would give other shares.", "zero_of_the_shifts": "The blank only adds HfO₂ to HfO₂, which should shift nothing, yet its vacuum step lies 0.41 ± 0.05 V from that of the stack with no layer, for an unknown cause. So the zero of these shifts is unsure by about that much, and those from the blank were mostly more negative than the measured ones.", "threshold_shift_of_all_cells_V": {"mean": -0.701, "standard_error": 0.078, "cells": 128, "mean_from_the_stack_with_no_layer": -0.291}, "r2SCAN": {"vacuum_step_hafnia_less_silica_eV": 0.025, "slab_gap_eV": 3.826, "highest_filled_state_shares": {"Si": 0.0, "O": 0.91, "Hf": 0.07, "Gd": 0.02}, "lowest_empty_state_shares": {"Si": 0.28, "O": 0.45, "Hf": 0.0, "Gd": 0.26}, "threshold_shift_V": -1.778, "largest_force_left_eV_per_angstrom": 0.24, "dopants": {"Gd": {"effective_coordination_number": 5.29, "oxygen_bond_angstrom": 2.287, "share_of_its_oxygens_on_Si": 0.52, "share_of_its_oxygens_on_Hf": 0.5}}, "Si_O_Si_bridges": 40, "oxygens_on_one_Si": 17, "O_O_bonds": 0}, "structure_from_the_learned_potentials": {"cell_angstrom": [10.5, 10.5, 30.0], "elements": "Si O O O O O O O O O Si O Si O O Si Si Si O O O O Si O O O O O Si O O Si O O O Si Si O O O O O O O O Si O Si O O Si Si Si O Si Si Si Si O O Si O O Si O O O Si O O Si O O O Hf Hf Hf O O Hf Hf O O O O Hf O O O Hf O O Hf O O O Hf O O Hf Hf Hf O Hf O O O O Hf O Hf O O O Hf Hf O O O O Hf O Hf O Hf O O O O Hf O O O O O O O Hf O O O O Hf Hf Gd Gd O O O Gd O O O O O Gd O O O Gd Gd Gd Gd O O Gd Gd O O O O Gd Gd O", "tags": "101111111000101100001001001001001111110001001000101111111000110011000111211211111111222211121212121221211221222221112122212122121222112111211222111111111111111111111111111111", "positions_angstrom": [[6.289, 4.683, 11.717], [1.604, 3.578, 8.454], [8.808, 1.777, 9.487], [4.709, 1.573, 14.098], [10.231, 4.835, 9.56], [8.491, 9.664, 9.573], [0.077, 1.202, 13.79], [5.163, 5.358, 10.709], [0.654, 1.995, 18.673], [5.848, 6.997, 8.817], [1.526, 3.075, 6.921], [8.261, 9.441, 5.19], [7.977, 2.287, 10.829], [1.726, 1.472, 6.856], [9.632, 5.616, 11.96], [7.777, 6.179, 14.084], [8.939, 3.014, 5.836], [4.393, 4.19, 6.863], [9.164, 0.213, 7.313], [5.529, 4.785, 5.805], [4.756, 9.556, 10.724], [5.599, 0.946, 6.019], [9.341, 0.075, 5.696], [2.295, 1.925, 15.168], [7.541, 5.536, 7.374], [2.897, 3.779, 6.258], [2.776, 1.614, 12.448], [0.413, 10.182, 5.434], [8.28, 0.438, 8.634], [2.615, 7.327, 12.073], [4.138, 5.215, 8.096], [7.196, 8.347, 5.822], [2.079, 5.372, 10.602], [6.976, 5.798, 12.67], [8.676, 7.536, 14.219], [3.122, 1.199, 13.999], [2.168, 7.24, 10.518], [5.251, 3.79, 12.615], [1.435, 9.415, 7.674], [3.192, 10.084, 5.785], [8.231, 4.339, 5.133], [1.343, 2.961, 10.885], [5.116, 2.912, 7.559], [6.744, 0.899, 8.348], [8.413, 6.742, 9.617], [7.1, 5.345, 5.815], [7.702, 2.66, 6.86], [7.386, 6.855, 8.318], [0.459, 7.32, 10.211], [7.171, 6.848, 5.134], [1.191, 4.213, 9.854], [4.653, 6.079, 9.325], [1.97, 1.475, 11.071], [7.383, 3.825, 10.878], [3.693, 9.932, 9.561], [9.71, 6.095, 10.463], [9.906, 0.754, 12.423], [1.708, 10.411, 6.417], [7.702, 8.119, 7.352], [9.097, 1.572, 5.044], [5.102, 3.165, 14.17], [3.775, 4.004, 14.619], [4.488, 10.1, 8.014], [6.295, 1.896, 7.157], [2.331, 8.994, 10.09], [2.895, 0.894, 9.861], [5.653, 8.899, 5.84], [4.717, 10.113, 6.405], [10.487, 3.394, 6.347], [7.396, 2.423, 17.646], [4.962, 6.876, 15.537], [3.454, 7.081, 9.534], [4.748, 5.915, 24.955], [5.839, 5.896, 21.321], [7.745, 6.697, 19.006], [6.186, 9.418, 23.429], [2.599, 1.903, 18.638], [5.994, 7.655, 19.15], [4.936, 9.4, 21.301], [10.478, 0.767, 20.303], [4.674, 7.461, 20.652], [6.816, 1.288, 11.212], [5.074, 0.822, 19.266], [0.697, 5.902, 21.39], [2.306, 5.917, 24.904], [0.936, 2.418, 23.423], [9.998, 9.417, 24.955], [5.072, 0.668, 23.137], [6.141, 9.144, 13.279], [6.938, 2.037, 19.509], [0.353, 9.471, 21.286], [10.32, 7.668, 23.141], [8.685, 9.637, 18.037], [5.073, 7.666, 23.142], [1.156, 5.675, 16.582], [10.322, 4.168, 23.139], [1.811, 9.135, 18.465], [2.306, 2.418, 24.897], [8.576, 7.658, 17.345], [8.852, 4.166, 24.532], [6.189, 2.417, 23.434], [9.883, 4.285, 20.93], [9.998, 5.917, 24.955], [10.172, 7.595, 20.847], [4.107, 6.765, 14.14], [5.072, 4.166, 23.141], [2.348, 0.665, 22.942], [8.51, 0.618, 19.642], [0.937, 5.918, 23.429], [2.306, 9.421, 24.902], [3.6, 4.165, 24.53], [7.557, 2.42, 24.911], [7.6, 4.163, 22.948], [6.359, 3.437, 15.057], [4.676, 4.165, 20.865], [1.913, 3.963, 15.747], [7.6, 0.672, 22.948], [3.299, 2.67, 20.417], [7.599, 7.667, 22.947], [4.747, 9.416, 24.953], [3.6, 0.665, 24.527], [0.204, 4.562, 19.154], [6.186, 5.916, 23.431], [8.463, 3.245, 20.013], [3.601, 7.666, 24.531], [7.556, 9.42, 24.902], [8.68, 8.41, 19.716], [2.35, 4.169, 22.943], [0.365, 2.455, 21.335], [8.851, 7.666, 24.531], [10.0, 2.416, 24.952], [10.32, 0.666, 23.137], [3.494, 8.207, 19.064], [8.747, 6.035, 20.617], [4.747, 2.414, 24.956], [5.727, 2.285, 21.357], [6.918, 9.991, 17.205], [4.128, 0.747, 21.08], [7.557, 5.918, 24.904], [9.355, 9.777, 16.006], [3.528, 5.731, 20.27], [2.349, 7.667, 22.947], [0.937, 9.417, 23.427], [8.852, 0.667, 24.532], [1.997, 5.641, 18.679], [6.965, 9.711, 11.371], [9.168, 2.229, 11.991], [6.557, 6.576, 15.142], [1.366, 4.666, 13.85], [0.282, 9.437, 9.414], [4.584, 5.905, 16.738], [2.756, 10.134, 14.166], [5.669, 3.797, 19.222], [7.904, 5.142, 17.766], [0.068, 3.136, 15.854], [6.079, 4.228, 17.066], [1.339, 8.649, 16.55], [2.333, 0.255, 20.041], [5.038, 8.476, 15.88], [4.038, 8.74, 13.099], [9.407, 3.433, 17.753], [7.288, 9.043, 15.152], [3.112, 5.244, 12.81], [2.802, 3.627, 17.595], [0.616, 0.501, 11.219], [0.867, 0.227, 15.732], [10.222, 7.267, 15.972], [0.094, 10.156, 18.479], [2.862, 0.212, 17.456], [8.915, 10.035, 12.376], [8.703, 5.029, 14.695], [4.96, 9.495, 17.891], [9.967, 3.736, 13.607], [0.812, 7.489, 19.186]]}, "structure_after_r2SCAN": {"cell_angstrom": [10.5, 10.5, 30.0], "elements": "Si O O O O O O O O O Si O Si O O Si Si Si O O O O Si O O O O O Si O O Si O O O Si Si O O O O O O O O Si O Si O O Si Si Si O Si Si Si Si O O Si O O Si O O O Si O O Si O O O Hf Hf Hf O O Hf Hf O O O O Hf O O O Hf O O Hf O O O Hf O O Hf Hf Hf O Hf O O O O Hf O Hf O O O Hf Hf O O O O Hf O Hf O Hf O O O O Hf O O O O O O O Hf O O O O Hf Hf Gd Gd O O O Gd O O O O O Gd O O O Gd Gd Gd Gd O O Gd Gd O O O O Gd Gd O", "tags": "101111111000101100001001001001001111110001001000101111111000110011000111211211111111222211121212121221211221222221112122212122121222112111211222111111111111111111111111111111", "positions_angstrom": [[6.29, 4.663, 11.644], [1.604, 3.578, 8.454], [8.828, 1.785, 9.442], [4.704, 1.5, 13.949], [10.21, 4.891, 9.474], [8.473, 9.655, 9.548], [0.076, 1.268, 13.724], [5.134, 5.427, 10.713], [0.741, 2.062, 18.317], [5.848, 6.997, 8.817], [1.526, 3.075, 6.921], [8.261, 9.441, 5.19], [7.964, 2.317, 10.763], [1.726, 1.472, 6.856], [9.642, 5.617, 11.905], [7.652, 6.109, 14.155], [8.939, 3.014, 5.836], [4.393, 4.19, 6.863], [9.164, 0.213, 7.313], [5.529, 4.785, 5.805], [4.695, 9.613, 10.69], [5.599, 0.946, 6.019], [9.341, 0.075, 5.696], [2.377, 2.01, 15.091], [7.541, 5.536, 7.374], [2.897, 3.779, 6.258], [2.736, 1.703, 12.374], [0.413, 10.182, 5.434], [8.28, 0.438, 8.634], [2.596, 7.312, 12.005], [4.138, 5.215, 8.096], [7.196, 8.347, 5.822], [2.075, 5.402, 10.495], [6.964, 5.707, 12.675], [8.405, 7.538, 14.259], [3.091, 1.223, 13.905], [2.15, 7.252, 10.462], [5.255, 3.68, 12.437], [1.435, 9.415, 7.674], [3.192, 10.084, 5.785], [8.231, 4.339, 5.133], [1.238, 2.995, 10.841], [5.116, 2.912, 7.559], [6.744, 0.899, 8.348], [8.403, 6.772, 9.603], [7.1, 5.345, 5.815], [7.702, 2.66, 6.86], [7.386, 6.855, 8.318], [0.442, 7.34, 10.179], [7.171, 6.848, 5.134], [1.153, 4.25, 9.816], [4.624, 6.113, 9.307], [1.9, 1.523, 11.029], [7.377, 3.86, 10.74], [3.636, 9.967, 9.536], [9.707, 6.128, 10.424], [9.854, 0.796, 12.403], [1.708, 10.411, 6.417], [7.702, 8.119, 7.352], [9.097, 1.572, 5.044], [5.193, 3.065, 14.003], [3.986, 4.017, 14.584], [4.488, 10.1, 8.014], [6.295, 1.896, 7.157], [2.309, 9.011, 10.089], [2.802, 0.919, 9.804], [5.653, 8.899, 5.84], [4.717, 10.113, 6.405], [10.487, 3.394, 6.347], [7.458, 2.613, 17.339], [4.849, 6.896, 15.484], [3.428, 7.13, 9.452], [4.893, 6.058, 24.563], [5.979, 6.061, 20.916], [7.585, 6.821, 18.896], [6.332, 9.561, 23.037], [2.712, 2.006, 18.377], [5.85, 7.817, 18.892], [4.942, 9.558, 20.899], [10.53, 0.94, 19.976], [4.617, 7.564, 20.439], [6.79, 1.328, 11.121], [4.98, 1.064, 18.912], [0.783, 6.078, 21.023], [2.451, 6.06, 24.512], [1.082, 2.56, 23.031], [10.144, 9.56, 24.563], [5.217, 0.811, 22.745], [6.082, 9.135, 13.154], [7.01, 2.215, 19.18], [0.45, 9.573, 20.867], [10.466, 7.81, 22.749], [8.576, 9.773, 17.914], [5.218, 7.809, 22.75], [1.089, 5.69, 16.317], [10.467, 4.311, 22.747], [1.734, 9.249, 18.322], [2.451, 2.56, 24.505], [8.34, 7.844, 17.22], [8.998, 4.308, 24.14], [6.335, 2.56, 23.042], [9.994, 4.416, 20.584], [10.144, 6.059, 24.563], [10.143, 7.711, 20.526], [4.025, 6.796, 14.076], [5.217, 4.309, 22.749], [2.493, 0.808, 22.55], [8.512, 0.768, 19.424], [1.083, 6.061, 23.037], [2.452, 9.564, 24.51], [3.745, 4.307, 24.138], [7.702, 2.562, 24.519], [7.745, 4.305, 22.556], [6.534, 3.26, 14.78], [4.748, 4.276, 20.558], [1.993, 4.026, 15.582], [7.745, 0.815, 22.556], [3.371, 2.801, 20.164], [7.744, 7.81, 22.555], [4.892, 9.559, 24.561], [3.745, 0.808, 24.135], [0.346, 4.663, 18.859], [6.332, 6.058, 23.039], [8.556, 3.369, 19.695], [3.746, 7.808, 24.139], [7.702, 9.563, 24.51], [8.544, 8.538, 19.583], [2.495, 4.311, 22.551], [0.488, 2.605, 20.983], [8.997, 7.809, 24.139], [10.146, 2.558, 24.56], [10.466, 0.809, 22.745], [3.31, 8.191, 18.93], [8.82, 6.117, 20.323], [4.893, 2.557, 24.564], [5.835, 2.42, 21.01], [6.847, 10.24, 17.076], [4.168, 0.904, 20.786], [7.702, 6.061, 24.512], [9.29, 9.884, 15.898], [3.575, 5.808, 20.103], [2.495, 7.809, 22.555], [1.082, 9.56, 23.035], [8.998, 0.809, 24.14], [2.146, 5.88, 18.375], [6.897, 9.715, 11.29], [9.123, 2.256, 11.938], [6.333, 6.164, 15.167], [1.497, 4.552, 13.644], [0.257, 9.476, 9.418], [4.287, 6.075, 16.739], [2.665, 10.188, 14.057], [5.709, 3.931, 18.907], [7.81, 5.348, 17.597], [0.174, 3.149, 15.65], [6.043, 4.343, 16.725], [1.308, 8.762, 16.407], [2.348, 0.416, 19.775], [5.131, 8.492, 15.709], [3.965, 8.78, 13.048], [9.429, 3.75, 17.416], [7.291, 9.325, 15.001], [3.239, 5.232, 12.69], [2.904, 3.728, 17.386], [0.56, 0.535, 11.194], [0.786, 0.445, 15.796], [10.137, 7.386, 15.991], [0.027, 10.276, 18.212], [2.827, 0.252, 17.258], [8.841, 10.088, 12.413], [8.727, 5.063, 14.744], [4.892, 9.591, 17.734], [9.981, 3.774, 13.544], [0.602, 7.576, 18.753]]}, "run_times": ["melt and quench of 2 cells with the learned potential PET-MAD, 64 runs (174 atoms): 2,160 to 6,438 s each on 4 vCPUs (AMD EPYC, Intel Xeon).", "r²SCAN relaxation in VASP, 128 runs (174 atoms): 1,332 to 7,507 s each on 16 vCPUs (AMD EPYC, Intel Xeon).", "HSE06 single point in VASP, 4 runs (174 atoms): 1,498 to 1,744 s each on 16 vCPUs (AMD EPYC)."]}